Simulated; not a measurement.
{"formula": "KLuMo2O8", "space_group": "Pbcn", "property": "relaxed structure and formation energy", "method": {"name": "r²SCAN", "program": "dft", "known_error": "On oxides and halides in our tests, it missed measured formation enthalpies by 0.07 eV per atom and volumes by 1% on average. Its competing phases and elements may have used any of our builds. Put on one zero, their energies agreed within 0.13 meV per atom in nine of ten, but about one magnetic run in fifty ended in another state."}, "notes": ["A learned potential took the relaxation's first steps, and DFT finished it. No distortion of lower symmetry was looked for, except any that an order of spins or orbitals brings, so the crystal may be unstable against one.", "The hull is built from a list of measured and predicted phases of these elements, in the same method. Most of those were relaxed by a learned potential and then loosely by DFT, which in a few left the potential's cell as it was.", "In our tests the cohesive energies of 22 transition metals missed by 0.4 eV per atom on average, and a compound carries its elements' errors in proportion.", "A label such as O1 counts that element's sites, in the structure's order.", "The formation energy is relative to bcc K, hcp Lu (ferromagnetic in r²SCAN, unlike the real metal; the moments lower that metal by about 25 meV per Lu atom), bcc Mo and O₂ molecules.", "In a wide-gap oxide of Ti, V, Nb, Ta, Mo or W, the gap in r²SCAN is typically 0 to 15% below the measured edge of absorption, by our tests."], "values": {"formation_energy_eV_per_atom": -2.617, "energy_above_hull_meV_per_atom": 0, "cohesive_energy_eV_per_atom": 5.88, "band_gap_eV": 3.89, "gap_is_direct": true, "least_direct_gap_eV": 3.89, "density_g_per_cm3": 4.86, "volume_Å3_per_atom": 15.21, "magnetic_order": "none", "dimensions_of_bonding": 3, "is_polar": false, "nearest_neighbours_Å": {"Mo–O": 1.72, "Lu–O": 2.24, "K–O": 2.71}, "neighbours": {"K": "6 O (2 at 2.71, 2 at 2.81 and 2 at 2.83 Å)", "Lu": "8 O at 2.24 to 2.44 Å [LuO₈ square antiprism]", "Mo": "4 O at 1.72 to 1.84 Å [MoO₄ tetrahedron, angles 104 to 117°]", "O1": "1 Mo at 1.72 Å and 2 K at 2.71 and 2.81 Å", "O2": "1 Mo at 1.77 Å and 1 Lu at 2.25 Å", "O3": "1 Mo at 1.79 Å, 1 Lu at 2.24 Å and 1 K at 2.83 Å", "O4": "1 Mo at 1.84 Å and 2 Lu at 2.36 and 2.44 Å"}, "shortest_distances_of_other_pairs_Å": {"Lu–Mo": 3.6, "Mo–Mo": 3.69, "K–Mo": 3.84, "Lu–Lu": 3.92}, "lowest_mixture_of_other_formulas": [{"formula": "Lu2Mo3O12", "space_group": "Pbcn", "share_of_atoms": 0.567, "formation_energy_eV_per_atom": -2.704, "structure_is_from": "the Materials Project"}, {"formula": "K5LuMo4O16", "space_group": "P2/m", "share_of_atoms": 0.433, "formation_energy_eV_per_atom": -2.441, "structure_is_by_analogy": true}], "energy_above_that_mixture_meV_per_atom": -27}, "measured": ["Measured at 100 K: a = 5.029 Å, b = 18.252 Å and c = 7.817 Å (Chong et al., Acta Crystallographica E, 2020; COD 2243691). The relaxed volume is 1.8% larger. In the measured cell, the relaxed fractional coordinates put every atom within 0.07 Å of its measured place.", "Measured: volume 14.95 Å³/atom (100 K, diffraction)."], "structure": {"cell": {"a": 5.021, "b": 18.564, "c": 7.834}, "sites": [["K", "4c", 0, 0.2247, 0.25], ["Lu", "4c", 0, 0.9965, 0.25], ["Mo", "8d", 0.0216, 0.4007, 0.5088], ["O", "8d", 0.1038, 0.3144, 0.9855], ["O", "8d", 0.2361, 0.4046, 0.3301], ["O", "8d", 0.2431, 0.4083, 0.6865], ["O", "8d", 0.2467, 0.0337, 0.5034]], "relaxed_in": "r²SCAN", "before_relaxation": {"source": "a measured one from the Crystallography Open Database", "space_group": "Pbcn", "cell": {"a": 5.029, "b": 18.252, "c": 7.817}, "sites": [["K", "4c", 0, 0.2269, 0.25], ["Lu", "4c", 0, 0.9954, 0.25], ["Mo", "8d", 0.021, 0.3998, 0.5133], ["O", "8d", 0.1065, 0.3128, 0.98], ["O", "8d", 0.2347, 0.4015, 0.3343], ["O", "8d", 0.2429, 0.4072, 0.692], ["O", "8d", 0.2476, 0.0333, 0.505]]}}, "notes_on_the_results": {"notes": ["Through its 8 O, Lu shares edges with 2 Lu, and corners with 8 Mo. Through its 4 O, Mo shares corners with 4 Lu. That count leaves out K.", "Another structure of this formula, one from the Materials Project in space group C2/c, lies 6 meV per atom above the crystal.", "The relaxed crystal is itself among the listed phases, one from the Materials Project, and the Materials Project or the COD lists a sample in its space group.", "No moments survive from a start with parallel spins.", "The band gap is direct, at Γ."]}, "run_times": {"relaxation_and_ground_state": ["The learned potential PET-MAD, first guess at the structure, which DFT may not use (48 atoms): 21 s on 4 vCPUs (AMD EPYC).", "r²SCAN single point, 2 runs (48 atoms): 14 s (18 k-points, spin-polarised) and 34 s (48 k-points) on 16 vCPUs.", "r²SCAN relaxation (48 atoms, 18 k-points, 7 steps): 44 s on 16 vCPUs (Intel Xeon).", "r²SCAN single point with band energies, 2 runs (48 atoms, 18 k-points): 22 s (bands at 4 k-points) and 43 s (bands at 36 k-points) on 16 vCPUs (Intel Xeon).", "Together these used 43 vCPU-minutes."]}}